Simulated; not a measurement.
{"formula": "NaMgF3", "space_group": "Pnma", "property": "surface energy and band edges", "of": {"face": "(1 0 0)", "termination": "2 F, with Na at 0.83 Å beneath it as cut"}, "method": {"name": "r²SCAN on a slab, with HSE06 for the band edges that are marked so", "program": "dft", "known_error": "In our tests on ten faces, ionisation energies were on average 0.4 eV off in HSE06 and 0.8 in r²SCAN, and up to 1.1 and 1.7 too low (MgO), and seven faces' affinities 0.3 and 0.4 eV off on average, and up to 0.9 and 1.2; the surface energy is untested."}, "notes": ["The band edges are the crystal's own, and leave out the face's states in the gap.", "The cut breaks 14.8 Na–F (2.36 to 2.53 Å) and 9.9 Mg–F (1.98 Å) bonds per nm², for the two new faces together.", "The slab is bare and stoichiometric. A learned potential (PET-OMat) chose its cut and starting positions, from which r²SCAN relaxed it, with its middle held. A reconstruction may have been missed.", "The remaining notes are on the crystal's structure and ground state.", "The gap of a halide in r²SCAN is typically 25 to 35% too narrow, by our tests."], "caution": "Some of these results are doubtful; see the notes after them.", "values": {"surface_energy_J_per_m2": 0.82, "ionisation_energy_eV": 9.39, "electron_affinity_eV": 1.34, "ionisation_energy_hse06_eV": 10.49, "electron_affinity_hse06_eV": 1.08, "gap_at_face_eV": 6.91, "filled_surface_states_above_valence_top_eV": 0.84, "empty_surface_states_below_conduction_bottom_eV": 0.29, "tensile_surface_stress_averaged_over_directions_N_per_m": 0.3, "outer_atoms_move_out_from_slab_middle_A": {"F": -0.19}}, "structure": {"cell": {"a": 5.483, "b": 7.622, "c": 5.318}, "sites": [["Na", "4c", 0.0523, 0.25, 0.486], ["Mg", "4a", 0, 0, 0], ["F", "4c", 0.469, 0.25, 0.595], ["F", "8d", 0.2039, 0.5498, 0.7009]], "relaxed_in": "r²SCAN", "starting_structure": "a measured one from the Crystallography Open Database", "slab": {"atoms": 60, "thickness_A": 16.4, "surface_cell": {"a": 5.32, "b": 7.62, "gamma": 90.0}}}, "ground_state": {"method": "r²SCAN", "program": "dft", "energy_above_hull_meV_per_atom": 0, "magnetic_order": "none"}, "notes_on_the_results": {"notes": ["The gap is wider than any in our tests, so the band edges may be off by more than in those.", "The remaining notes are on the crystal's structure and ground state.", "Only estimates put some other structures of this formula higher, so one may still be lower. They rest partly on a stored DFT result in the DFT code's r²SCAN, and partly on a structure that a learned potential relaxed, and DFT didn't."]}, "run_times": {"this_property": ["The learned potential PET-OMat, first guess at the structure, which DFT may not use (20 atoms): 11 s on 4 vCPUs (AMD EPYC).", "The learned potential PET-OMat, screening and relaxations of candidate slabs, 3 runs (at most 128 atoms): from 99 s (1 face) to 6.9 min (12 faces) on 16 vCPUs (AMD EPYC), summing to 11 min.", "r²SCAN single point, 5 runs (cell with vacuum): from 13 s (40 atoms, 16 k-points) to 26 s (60 atoms, 12 k-points) on 16 vCPUs (AMD EPYC), summing to 99 s.", "r²SCAN single point, 8 runs: from 8 s (20 atoms, 60 k-points) to 41 s (40 atoms, 12 k-points, cell with vacuum) on 4 vCPUs (AMD EPYC), summing to 3.2 min.", "r²SCAN relaxation in a fixed cell, 6 runs (cell with vacuum): from 16 s (40 atoms, 9 k-points, 5 steps) to 30 s (60 atoms, 12 k-points, 6 steps) on 16 vCPUs (AMD EPYC), summing to 2.1 min.", "r²SCAN single point with band energies, 3 runs (60 atoms, cell with vacuum): from 37 s (12 k-points, bands at 22 k-points) to 59 s (16 k-points, bands at 28 k-points) on 16 vCPUs (AMD EPYC), summing to 2.4 min.", "r²SCAN single point with band energies, 2 runs (20 atoms, bands at 1 k-point): 7 s (24 k-points) and 8 s (32 k-points) on 4 vCPUs (AMD EPYC).", "HSE06 single point with band energies (20 atoms, 24 k-points, bands at 1 k-point): 11 s on 16 vCPUs (AMD EPYC).", "HSE06 single point, 3 runs (40 atoms, cell with vacuum): from 39 s (9 k-points) to 56 s (6 k-points) on 16 vCPUs (AMD EPYC), summing to 2.2 min.", "Together these used 5.6 vCPU-hours.", "These runs were for 3 cuts of its faces together."]}}